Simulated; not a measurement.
{"formula": "InGaS3", "space_group": "Cmc2_1", "property": "point defect", "of": {"defect": "In vacancy"}, "method": {"name": "HSE06 supercell at one k-point, with the atoms held where r²SCAN+rVV10 left them after a search in PBEsol, and corrected for its size", "program": "VASP 6.6.1, with our DFT code for the band gap and the permittivities, and pydefect 0.10.1 for the correction", "known_error": "This sort of defect wasn't checked systematically, but donors' levels deeper than 0.1 eV were 0.3 eV from measured ones on average, and anion vacancies' 0.5 eV; it binds localised holes less deeply than our study in r²SCAN, by up to 2 eV in the widest gaps."}, "notes": ["Charges from +3 to −3 were calculated, in a supercell of 50 atoms whose images lie 9.7 Å apart. There, at one mean-value k-point, away from Γ, VASP relaxed 54 defect structures with PBEsol, and then, with r²SCAN+rVV10, the best at each charge that the defect held. A relaxation stops, often at its first step in the second functional, once it is predicted to gain under 4 meV more in the first or 8 meV in the second, and that gain is counted. One that runs out of steps may have up to 50 meV left. The size correction (after Kumagai and Oba) uses a static permittivity of 6.7 to 12.6 by axis.", "At a charge of −1 or above, the vacancy's holes can bond the anions around it in many ways. So further starting structures brought those anions together, or moved one towards the empty site. The most promising new structures, if any, were also relaxed in r²SCAN+rVV10, and count where it finds them clearly lower. A still lower one isn't ruled out.", "The remaining notes are on the crystal's structure and ground state.", "The gap in r²SCAN+rVV10 is typically 20 to 30% too narrow, by our tests."], "caution": "Some of these results are doubtful; see the notes after them.", "values": {"host_band_gap_eV": 2.77, "stable_charges": [3, 1, -1, -3], "further_charges_may_be_stable": true, "transition_levels": [{"charges": "+3/+1", "above_valence_band_eV": null, "below_conduction_band_eV": null}, {"charges": "+1/-1", "above_valence_band_eV": 1.43, "below_conduction_band_eV": 1.34}, {"charges": "-1/-3", "above_valence_band_eV": 1.87, "below_conduction_band_eV": 0.9}]}, "structure": {"cell": {"a": 3.763, "b": 19.235, "c": 6.157}, "sites": [["In", "4a", 0, 0.1667, 0], ["Ga", "4a", 0, 0.3856, 0.0555], ["S", "4a", 0, 0.0646, 0.7064], ["S", "4a", 0, 0.2797, 0.2402], ["S", "4a", 0, 0.3969, 0.6948]], "relaxed_in": "r²SCAN+rVV10", "starting_structure": "a calculated one from the Materials Project"}, "ground_state": {"method": "r²SCAN+rVV10", "program": "our DFT code", "energy_above_hull_meV_per_atom": 0, "magnetic_order": "none"}, "notes_on_the_results": {"notes": ["VASP then ran HSE06 on eight of the defect's structures and on the perfect cell, with the atoms held. Those are the states that were stable in r²SCAN or might become so, and the hybrid hasn't tested any other charge. The valence-band top is the perfect cell's highest level, moved by r²SCAN's step from its k-point to the true top, and the gap of 2.8 eV is HSE06's by our DFT code.", "A hybrid can put a charge's structures and spins in another order than r²SCAN+rVV10 does, and tends to favour bonds between anions. So any other one that r²SCAN+rVV10 had relaxed was to be repeated too, if by r²SCAN+rVV10's differences of energy it would come within 0.2 eV of being stable in HSE06, or within 0.8 eV where it has more such bonds than r²SCAN+rVV10's choice. None came so near.", "As the Fermi level rises through the gap, the defect's charge goes from +3 to +1, then −1, then −3. (+1/−1) lies 1.43 eV above the valence-band top and 1.34 eV below the conduction-band bottom. It takes more than one electron at once (negative U), and there the charge 0 lies 0.38 eV higher. (−1/−3) lies 1.87 eV above the valence-band top and 0.90 eV below the conduction-band bottom. It takes more than one electron at once (negative U), and there the charge −2 lies 0.22 eV higher.", "At a charge of −3, its 6 nearest S (at first 2.54 to 2.68 Å away) move by up to 0.3 Å outwards and 0.2 Å inwards. At a charge of −1, its 6 nearest S (at first 2.54 to 2.68 Å away) move by up to 0.3 Å outwards and 0.5 Å inwards, and two S have formed a bond of 2.11 Å. At a charge of +1, one S atom nearby moves 2.1 Å towards the site, and then has 2 S at 2.07 Å. At a charge of +3, one S atom nearby moves 3.1 Å, into the empty site, and then has 3 S at 2.12 to 2.16 Å.", "With self-interaction taken out, the study in r²SCAN traps a hole 1.89 eV from the valence-band top, at a charge of −2. Methods can differ by half an eV or more on such a carrier, even on one structure.", "At a charge of +3 it has in effect become S on In's site beside a vacancy of S. No barrier to that change was calculated, so a plain vacancy may persist, with other levels. Only the nearest neighbours are listed, so longer bonds may be left out.", "The study in r²SCAN has these doubts, which the hybrid hasn't tested. With the Fermi level at the valence-band top, Ga on In's site and a distant vacancy of Ga together may cost less, so there this vacancy may turn into such a pair.", "HSE06 often makes so wide a gap too narrow, by a few tenths of an eV or, in the widest, by over 2 eV, so levels may lie further from one edge or both than is given, and one just inside the true gap may be missed.", "Separate calculations, on this crystal or similar ones, suggest that, at a charge of +3, the vacancy may have a lower structure than this search found. So the values that this is estimated to change most aren't given, and others may be off by some tenths of an eV. The other values and notes are for the structures that were found, which may persist behind a barrier that wasn't calculated."]}, "run_times": {"this_property": ["Our DFT code, r²SCAN single point, 2 runs (10 atoms): 9 s (40 k-points) and 22 s (200 k-points) on 4 vCPUs (AMD EPYC).", "Our DFT code, r²SCAN single point with band energies, 3 runs (10 atoms): from 12 s (40 k-points, bands at 14 k-points) to 25 s (40 k-points, bands at 63 k-points) on 4 vCPUs (AMD EPYC), summing to 50 s.", "Our DFT code, HSE06 single point with band energies (10 atoms, 48 k-points, bands at 4 k-points): 66 s on 16 vCPUs (AMD EPYC).", "Our DFT code, r²SCAN DFPT Γ-point phonons, permittivity and Born charges with their ground state (10 atoms, 60 k-points, further k-points of its own for the field's response): 38 s on 16 vCPUs (AMD EPYC).", "pydefect, finite-size charge corrections, 76 runs: 2 to 5 s each on 4 vCPUs (AMD EPYC), summing to 3.2 min.", "Its runs, timed or not, include those on the perfect crystal, and the semilocal search for the defect's structures."]}}